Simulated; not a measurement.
{"material": "amorphous Ga₇₇Al₂₃ oxide", "family": "amorphous oxide semiconductors", "design": {"base": "Ga", "second": "Al", "second_percent": 23, "third": null, "third_percent": 0, "fourth": null, "fourth_percent": 0}, "nominal_atomic_percent": {"Al": 9.2, "Ga": 30.8, "O": 60.0}, "method": "The learned potential PET-MAD-S 1.6 cooled 6 melts of about 100 atoms (starting temperature 3100 to 3400 K) at 68 to 76 K/ps, with its pressure corrected to DFT's, to 45% of their starting temperature, and then to 300 K in a few ps. r²SCAN+rVV10 then relaxed each glass's atoms and volume at 0 K. Springs kept the hot anions from pairing. So fast a quench leaves more disorder than a real glass has, and the composition may really crystallise or unmix. VASP then calculated the cells in r²SCAN+rVV10 at one k-point, without spin. A cell counts as relaxed if no force is over 0.15 eV/Å. A learned potential proposes how the ions follow a strain or a field, and directions in which it slides are pinned. That can leave one cell's modulus a fifth too high. The moduli are Voigt's averages, an upper bound. Neighbours are counted within 1.32 times the cation's usual distance to its three nearest anions, and their means are over the cations. The mean bond length averages each kind of bond's median. The formation energy is from the elements' crystals and molecules, whose runs had their own cutoff and k-meshes, with no correction. The electrons' responses are plain r²SCAN's. The spectrum is of independent electrons on a finer mesh, with the empty bands raised by HSE06's shift. Tauc's line is fitted where α is 30,000 to 200,000 per cm, and no gap is given where it ends well below the cells' lowest transitions. The index is at 633 nm, from ε∞ in a finite field, with that spectrum's dispersion.", "check_against_measurements": {"summary": "Against measurements on dense films and bulk glasses of oxides and oxynitrides, this method's mean error, and its root-mean-square error in a change, were: density 1% low and 5% (45 cases); Young's modulus 18% low and 21% (29 cases); index 1% high and 3% (34 cases); dielectric constant κ 3% low and 37% (76 cases); Tauc gap 13% low and 23% (31 cases, and 1 with no value). Over amorphous materials of all sorts, they were 1% high and 2% for 50 bond lengths, and 1% high and 13% for 53 coordination numbers. No formation energy or thermal conductivity was compared.", "properties": {"density": {"bar": "met", "least_change_taken_as_resolved": "12%"}, "Young's modulus": {"bar": "missed, with an error in a change of 21% (23% among films), against a bar of 11% and 64% for predicting no change", "least_change_taken_as_resolved": "26%"}, "refractive index": {"bar": "missed, with an error in a change of 4.1% among films, against a bar of 3.5% and 19% for predicting no change", "least_change_taken_as_resolved": "7%"}, "dielectric constant κ": {"bar": "missed, with an error in a change of 37% (45% among films), against a bar of 15% and 90% for predicting no change", "least_change_taken_as_resolved": "57%"}, "mean bond length": {"bar": "missed, with an error in a change of 2.7% among films, against a bar of 2% and 22% for predicting no change", "least_change_taken_as_resolved": "4%"}, "mean coordination number": {"bar": "missed, with an error in a change of 13% (15% among films), against a bar of 10% and 69% for predicting no change", "least_change_taken_as_resolved": "17%"}}}, "density_g_per_cm3": {"mean": 4.889, "standard_error": 0.049, "cells": 6}, "youngs_modulus_gpa": {"mean": 134.307, "standard_error": 2.343, "cells": 6}, "refractive_index": {"mean": 1.845, "standard_error": 0.009, "cells": 4}, "static_dielectric_constant": {"mean": 10.854, "standard_error": 0.282, "cells": 4}, "mean_coordination": {"mean": 4.654, "standard_error": 0.059, "cells": 6}, "mean_bond_length_angstrom": {"mean": 1.877, "standard_error": 0.004, "cells": 6}, "formation_energy_ev_per_atom": {"mean": -2.286, "standard_error": 0.005, "cells": 6}, "reuss_lower_bound_on_youngs_modulus_gpa": 126.191, "neighbours": {"Al": {"O": {"number": 4.709, "median_distance_angstrom": 1.819}}, "Ga": {"O": {"number": 4.638, "median_distance_angstrom": 1.894}}, "O": {"Al": {"number": 0.719, "median_distance_angstrom": 1.819}, "Ga": {"number": 2.383, "median_distance_angstrom": 1.894}}}, "notes_on_the_results": {"remarks": ["HSE06's highest filled and lowest empty levels at Γ, which may be a defect's, lie 3.36, 3.92, 3.79, 3.53 eV apart in the cells. It puts the six levels on each side of the gap 1.25 eV further apart, on average, than r²SCAN does.", "No Tauc gap is given, since the fitted line ends below the cells' lowest transitions.", "The cells' own indices are 1.845, 1.842, 1.868, 1.827, and those cells' mean density is 4.867 g/cm³."]}, "run_times": ["melt and quench on the learned potential PET-MAD-S 1.6 (with VASP's single points, to correct its pressure), 6 runs (100 atoms): 2,594 to 3,141 s each on 16 vCPUs (AMD EPYC).", "r²SCAN+rVV10 relaxation in VASP, 6 runs (100 atoms): 438 to 1,403 s each on 16 vCPUs (AMD EPYC, Intel Xeon).", "r²SCAN response to a field in VASP, 4 runs (100 atoms): 1,114 to 2,922 s each on 16 vCPUs (AMD EPYC, Intel Xeon).", "r²SCAN+rVV10 force constants in VASP, 4 runs (100 atoms): 826 to 1,383 s each on 16 vCPUs (AMD EPYC, Intel Xeon).", "r²SCAN+rVV10 elastic constants in VASP, 6 runs (100 atoms): 1,164 to 2,148 s each on 16 vCPUs (AMD EPYC, Intel Xeon).", "HSE06 levels in VASP, 4 runs (100 atoms): 226 to 385 s each on 16 vCPUs (AMD EPYC, Intel Xeon).", "r²SCAN optical spectrum in VASP, 4 runs (100 atoms): 894 to 3,023 s each on 16 vCPUs (AMD EPYC, Intel Xeon)."]}